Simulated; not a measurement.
{"material": "amorphous Si₄₂S₅₈", "nominal_atomic_percent": {"S": 58.0, "Si": 42.0}, "how_its_cells_were_made": "A learned potential (a NEP) cooled 6 melts of about 100 atoms (starting temperature 1200 K) at 0.7 K/ps, under 0.3 GPa, and another, PET-MAD, annealed them. VASP, in r²SCAN+rVV10 without spin, then relaxed each glass's atoms and volume at 0 K. The melts were cooled under a load, which was chosen to bring six trial glasses near their measured densities. So fast a quench leaves more disorder than a real glass has, and the composition may really crystallise or unmix.", "cell": "Number 5 of 6. One cell's values scatter about the glass's.", "atoms_in_the_cell": {"S": 58, "Si": 42}, "structure": {"method": "A learned potential's quench, last relaxed in r²SCAN+rVV10 by our DFT code.", "cubic_cell_side_angstrom": 14.27, "positions_angstrom": {"S": [[11.7, 6.66, 3.19], [0.88, 9.49, 6.78], [12.63, 0.22, 0.71], [10.73, 7.59, 7.7], [1.21, 12.77, 1.05], [4.07, 11.51, 3.74], [2.38, 8.3, 11.73], [0.78, 6.62, 5.63], [8.99, 9.8, 0.94], [0.65, 5.7, 1.96], [7.43, 11.39, 11.85], [7.62, 2.75, 1.9], [3.78, 4.55, 6.61], [0.78, 9.27, 0.23], [4.95, 7.18, 5.35], [0.02, 1.56, 12.25], [4.25, 5.4, 11.22], [1.15, 4.05, 8.99], [13.1, 1.51, 8.16], [6.64, 12.35, 5.49], [4.69, 1.15, 1.17], [4.17, 3.89, 2.77], [9.01, 3.94, 12.9], [12.39, 3.28, 2.3], [10.11, 9.41, 4.97], [5.87, 4.48, 14.07], [6.63, 12.19, 1.82], [6.3, 8.78, 5.69], [6.38, 5.98, 8.59], [11.93, 10.63, 7.72], [1.65, 9.91, 3.27], [3.59, 11.4, 7.23], [3.76, 10.45, 0.36], [9.6, 12.41, 3.43], [9.1, 5.78, 1.28], [6.24, 8.19, 11.33], [2.34, 0.68, 3.69], [0.67, 11.2, 9.65], [9.25, 13.21, 0.04], [3.57, 6.96, 0.18], [11.06, 6.8, 12.79], [4.32, 11.0, 10.54], [6.88, 9.25, 3.75], [10.33, 12.89, 9.88], [4.43, 2.6, 9.59], [10.83, 1.4, 12.1], [14.25, 12.9, 6.56], [0.74, 3.12, 5.58], [6.81, 10.53, 8.5], [1.33, 4.86, 12.73], [2.82, 13.95, 10.8], [5.33, 1.46, 4.8], [12.98, 11.3, 3.98], [3.65, 7.72, 8.62], [12.49, 4.64, 6.95], [5.73, 13.8, 8.75], [12.98, 8.33, 10.3], [9.58, 9.42, 10.23]], "Si": [[13.17, 5.09, 3.06], [2.97, 3.26, 8.13], [4.05, 1.79, 3.1], [2.53, 1.09, 7.34], [13.81, 13.76, 11.86], [8.7, 11.83, 1.55], [7.9, 4.25, 0.41], [13.83, 4.89, 5.29], [5.07, 11.76, 8.7], [10.97, 10.8, 3.53], [12.49, 8.1, 1.77], [11.08, 9.89, 1.44], [14.14, 11.1, 7.69], [0.48, 0.15, 8.0], [13.84, 8.39, 5.46], [6.17, 11.28, 3.69], [13.62, 9.38, 12.41], [11.39, 8.97, 9.22], [1.83, 10.76, 1.31], [14.06, 3.29, 7.49], [13.85, 9.39, 3.34], [10.43, 5.15, 13.97], [4.49, 12.46, 5.59], [12.51, 1.73, 13.4], [12.37, 3.87, 0.22], [4.7, 6.35, 7.32], [13.68, 12.81, 14.08], [5.1, 6.96, 10.0], [11.43, 13.68, 11.58], [2.75, 8.78, 13.78], [11.65, 8.89, 6.31], [5.58, 3.09, 1.36], [10.61, 12.09, 13.06], [12.9, 7.47, 13.74], [0.92, 13.32, 10.04], [6.28, 10.18, 10.53], [3.61, 0.35, 5.41], [3.88, 0.57, 9.14], [9.49, 11.34, 11.18], [12.34, 10.85, 13.95], [2.86, 6.36, 12.52], [14.13, 5.5, 14.2]]}}, "density": {"method": "The volume that VASP's r²SCAN+rVV10 gave after the learned potential's quench.", "known_error": "It was about 4% under the measured density in 32 chalcogenide glasses and films.", "g_per_cm3": 1.74}, "thermal_conductivity": {"method": "Calculated by the harmonic theory of Allen and Feldman, in r²SCAN+rVV10 without spin, by our plane-wave PAW DFT code. That relaxed the cell's atoms again at its volume, to 0.003 eV/Å, and found its force constants by perturbation theory, at 300 eV and Γ. They were interpolated to 4×4×4 wavevectors, with the long-ranged forces of the Born charges. A mode's diffusivity sums its couplings to the others by the heat flux, and we gave that sum's delta function a Gaussian's standard deviation of 0.84 meV, which is four spacings of the lower half of the modes. The modes have Bose–Einstein statistics, and the structure is frozen at every temperature. Anharmonicity, the long free paths of sound waves, any electrons' heat and a film's interfaces are left out.", "known_error": "It usually reads low, and it failed its check on changes. For about 35 chalcogenide glasses and films at room temperature, it gave a median of about 0.75 of the measured value, and 0.6 to 1.15 for eight in ten. Most bulk selenides read about 0.7, as did Ge₂Sb₂Te₅, the best-measured film, while one laboratory's films and two Te-rich glasses mostly read high. It followed the changes among bulk Ge–Ga–Se glasses, but among like tellurides it did worse than assuming none. Other temperatures are unchecked, and many such glasses soften or crystallise below 600 K.", "at_300_k_w_per_m_k": 0.265, "along_x_y_and_z_at_300_k_w_per_m_k": [0.224, 0.293, 0.277], "by_temperature_w_per_m_k": {"100 K": 0.183, "150 K": 0.219, "200 K": 0.241, "250 K": 0.255, "300 K": 0.265, "400 K": 0.276, "500 K": 0.281, "600 K": 0.285}}, "dielectric_response": {"method": "Perturbation theory in r²SCAN+rVV10 by our DFT code, on one shifted k-point, with the ions' part from the harmonic modes at Γ. One soft mode can dominate that part in a cell.", "known_error": "These weren't checked against measurements, and defect levels in a quenched cell's gap can inflate them. In 99 chalcogenide cells the electronic constant was a median 6% above that of a method in VASP, and the static one 9%.", "electronic_dielectric_constant": 4.06, "static_dielectric_constant": 5.48, "mean_born_charges_e": {"S": -1.25, "Si": 1.73}}, "run_times": ["r²SCAN+rVV10 relaxation, perturbation theory with a field and Allen–Feldman sums in our DFT code (100 atoms): 469 s on 16 vCPUs (AMD EPYC)."]}